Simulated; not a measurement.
{"material": "amorphous B₅₈Si₂₄Y₁₈ oxide", "nominal_atomic_percent": {"B": 22.14, "O": 61.83, "Si": 9.16, "Y": 6.87}, "how_its_cells_were_made": "The learned potential PET-MAD-S 1.6 cooled 6 melts of about 100 atoms (starting temperature 3900 to 4300 K) at 110 to 120 K/ps, with its pressure corrected to DFT's, to 45% of their starting temperature, and then to 300 K in a few ps. VASP, in r²SCAN+rVV10 without spin, then relaxed each glass's atoms and volume at 0 K. Springs kept the hot anions from pairing. So fast a quench leaves more disorder than a real glass has, and the composition may really crystallise or unmix.", "cell": "Number 5 of 6. One cell's values scatter about the glass's.", "atoms_in_the_cell": {"B": 21, "O": 60, "Si": 9, "Y": 7}, "structure": {"method": "A learned potential's quench, last relaxed in r²SCAN+rVV10 by our DFT code.", "cubic_cell_side_angstrom": 10.72, "positions_angstrom": {"B": [[5.33, 5.11, 9.33], [0.85, 2.06, 8.04], [9.65, 5.76, 2.28], [8.97, 8.68, 8.32], [7.78, 5.28, 10.18], [1.01, 6.84, 3.09], [5.83, 10.53, 6.07], [1.57, 6.0, 7.84], [3.91, 5.38, 7.29], [5.31, 0.65, 1.58], [4.94, 1.41, 7.71], [7.86, 4.12, 1.85], [3.54, 8.85, 7.52], [1.79, 8.4, 1.3], [1.78, 10.5, 7.72], [8.94, 2.57, 7.65], [5.13, 7.1, 6.45], [8.09, 7.38, 0.75], [2.17, 8.93, 9.48], [5.31, 7.54, 10.23], [1.27, 5.13, 1.49]], "O": [[1.48, 7.48, 4.27], [10.59, 5.23, 1.3], [4.55, 8.41, 6.68], [4.08, 6.21, 6.21], [4.33, 2.16, 6.72], [2.95, 2.03, 4.5], [7.46, 6.61, 10.6], [10.56, 10.58, 1.48], [5.68, 2.48, 4.51], [6.95, 3.2, 2.29], [3.26, 8.43, 8.78], [1.85, 5.86, 2.48], [1.22, 6.99, 7.01], [8.26, 1.75, 4.02], [6.82, 4.95, 9.15], [0.6, 5.58, 8.76], [4.88, 8.45, 3.44], [9.1, 5.16, 9.57], [5.01, 6.5, 9.42], [2.74, 9.83, 6.93], [6.26, 0.7, 2.63], [9.14, 8.71, 6.94], [8.89, 2.95, 6.27], [2.85, 8.77, 2.06], [4.79, 0.12, 5.16], [9.61, 7.68, 8.99], [7.02, 0.42, 10.6], [8.94, 6.99, 1.72], [1.63, 10.49, 4.31], [5.0, 4.72, 7.81], [1.66, 2.91, 8.62], [4.76, 1.69, 9.0], [7.74, 4.26, 0.49], [1.42, 9.94, 8.91], [10.17, 2.29, 8.22], [9.21, 5.85, 7.03], [1.89, 4.32, 0.6], [7.81, 2.73, 8.31], [6.91, 9.81, 5.66], [4.91, 7.54, 0.84], [4.82, 1.77, 1.01], [9.19, 0.41, 6.02], [10.37, 6.29, 3.44], [0.7, 7.91, 1.98], [0.18, 2.0, 4.81], [1.31, 1.61, 0.01], [4.85, 10.12, 1.27], [1.25, 0.94, 7.3], [8.64, 4.81, 2.69], [7.91, 8.78, 0.72], [4.88, 4.16, 10.23], [1.31, 1.78, 2.53], [6.41, 6.77, 6.45], [9.83, 2.39, 1.05], [9.16, 8.91, 4.51], [8.22, 9.6, 8.9], [5.78, 0.36, 7.32], [2.73, 5.29, 7.94], [5.93, 8.69, 9.72], [1.81, 8.41, 10.66]], "Si": [[7.17, 9.63, 10.17], [8.51, 9.69, 5.77], [1.51, 1.33, 4.05], [9.82, 6.14, 8.51], [4.51, 8.68, 1.91], [0.34, 1.36, 1.27], [9.37, 1.8, 5.19], [4.37, 1.73, 5.16], [6.79, 2.03, 3.37]], "Y": [[0.03, 3.61, 10.26], [3.08, 8.93, 4.56], [10.39, 7.16, 5.51], [9.56, 9.07, 2.36], [7.15, 4.78, 7.02], [3.21, 2.73, 10.4], [6.5, 2.49, 10.27]]}}, "density": {"method": "The volume that VASP's r²SCAN+rVV10 gave after the learned potential's quench.", "known_error": "It was 4% from the measured density (root mean square) in 45 oxide glasses and dense films.", "g_per_cm3": 2.78}, "thermal_conductivity": {"method": "Calculated by the harmonic theory of Allen and Feldman, in r²SCAN+rVV10 without spin, by our plane-wave PAW DFT code. That relaxed the cell's atoms again at its volume, to 0.003 eV/Å, and found its force constants by perturbation theory, at 500 eV and Γ. They were interpolated to 4×4×4 wavevectors, with the long-ranged forces of the Born charges. A mode's diffusivity sums its couplings to the others by the heat flux, and we gave that sum's delta function a Gaussian's standard deviation of 1.7 meV, which is four spacings of the lower half of the modes. The modes have Bose–Einstein statistics, and the structure is frozen at every temperature. Anharmonicity, the long free paths of sound waves, any electrons' heat and a film's interfaces are left out.", "known_error": "It usually reads low, and it failed its check on films. For about 55 bulk oxide glasses at room temperature, it gave a median 0.8 of the measured value, and 0.65 to 1.1 for eight in ten. About a quarter of those were measured as diffusivities, which we multiplied by our own heat capacities. For 19 oxide and nitride films the median was 0.8 too, but that range was 0.5 to 1.6, and it predicted the changes between one laboratory's films no better than assuming none. In–Zn and In–Ga–Zn oxides read 0.45 to 0.75, and no oxide of Hf or Zr could be checked. Other temperatures are nearly unchecked, and the cold values can be much lower still, as Si₃N₄'s was at 100 K.", "at_300_k_w_per_m_k": 0.651, "along_x_y_and_z_at_300_k_w_per_m_k": [0.749, 0.588, 0.614], "by_temperature_w_per_m_k": {"100 K": 0.362, "150 K": 0.473, "200 K": 0.549, "250 K": 0.606, "300 K": 0.651, "400 K": 0.716, "500 K": 0.76, "600 K": 0.791}}, "dielectric_response": {"method": "Perturbation theory in r²SCAN+rVV10 by our DFT code, on a shifted 2×2×2 mesh, with the ions' part from the harmonic modes at Γ. One soft mode can dominate that part in a cell.", "known_error": "These weren't themselves checked against measurements. In 356 oxide cells both constants were a median 2% above those of a method in VASP, whose static constant erred by about 25% against measured oxides. That one was 1.6 to 1.8 times too high for five of nine films with much La or Zr, and only 0.4 to 0.6 of the four highest measured constants, those of Nb₂O₅, SrTa₂O₆, LaLuO₃ and a bismuth borate.", "electronic_dielectric_constant": 2.54, "static_dielectric_constant": 6.05, "mean_born_charges_e": {"B": 2.3, "O": -1.71, "Si": 3.26, "Y": 3.58}}, "run_times": ["r²SCAN+rVV10 relaxation, perturbation theory with a field and Allen–Feldman sums in our DFT code (97 atoms): 374 s on 16 vCPUs (AMD EPYC)."]}